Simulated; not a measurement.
{"formula": "LiNb3O8", "space_group": "P2_1/c", "property": "Bader charges", "method": {"name": "r²SCAN, with Bader's analysis of the density", "program": "our DFT code", "known_error": "In our tests on over 100 crystals, our DFT code's and VASP's mean charges of an element differed by 0.01 e in the median, and by about 0.3 e at most, in perchlorates, where our DFT code's match a calculation with all the electrons."}, "notes": ["Sites are numbered by element in the order of the structure's list, and are given only where an element's atoms differ by 0.05 e or more.", "A Bader charge is not an oxidation state: in a salt it's usually smaller, and in an alloy it also counts how the atoms share the space.", "Our own script averages the atoms' charges, and gives any maximum of the density on a bond between two like atoms of a non-metal or metalloid to those atoms.", "The remaining notes are on the crystal's structure and ground state.", "In a wide-gap oxide of Ti, V, Nb, Ta, Mo or W, the gap in r²SCAN is typically 0 to 15% below the measured edge of absorption, by our tests."], "values": {"mean_charges_e": {"Li": 0.92, "Nb": 2.88, "O": -1.19}, "charges_of_unlike_sites_e": {"O1": -1.18, "O2": -1.25, "O3": -1.18, "O4": -1.18, "O5": -1.23, "O6": -1.18, "O7": -1.17, "O8": -1.18}, "mean_basin_volumes_Å3": {"Li": 3.3, "Nb": 9.2, "O": 13.4}}, "structure": {"cell": {"a": 7.492, "b": 5.025, "c": 15.326, "beta": 107.31}, "sites": [["Li", "4e", 0.2395, 0.2426, 0.0794], ["Nb", "4e", 0.0189, 0.7417, 0.1648], ["Nb", "4e", 0.2516, 0.7453, 0.4257], ["Nb", "4e", 0.4912, 0.2336, 0.3314], ["O", "4e", 0.0003, 0.0626, 0.0986], ["O", "4e", 0.085, 0.584, 0.7838], ["O", "4e", 0.1479, 0.0668, 0.451], ["O", "4e", 0.2364, 0.5975, 0.155], ["O", "4e", 0.2789, 0.0813, 0.8451], ["O", "4e", 0.3527, 0.6032, 0.5395], ["O", "4e", 0.4143, 0.068, 0.2177], ["O", "4e", 0.4612, 0.578, 0.8994]], "relaxed_in": "r²SCAN", "starting_structure": "a measured one from the Crystallography Open Database"}, "ground_state": {"method": "r²SCAN", "program": "our DFT code", "energy_above_hull_meV_per_atom": 0, "magnetic_order": "none"}, "run_times": {"this_property": ["Our DFT code, r²SCAN single point with Bader charges (48 atoms, 80 k-points): 17 s on 16 vCPUs (AMD EPYC)."]}}